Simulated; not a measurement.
{"formula": "Rb3NiH5", "space_group": "P4/mbm", "property": "refractive index and optical absorption", "method": {"name": "r²SCAN by independent particles, moved to HSE06's gap, without excitons, local fields, phonons or spin–orbit coupling", "program": "dft", "known_error": "In our tests on 54 crystals with direct gaps over 1.2 eV, it missed the refractive index measured below the gap by 3% on average, while Abbe numbers were about a quarter too high, and absorption near the edge was often only half the measured."}, "notes": ["The onsets share the error of HSE06's gap. In our tests on eight compounds of Cr, Fe, Co or Ni without moments, HSE06's gap was always wider than the measured one, by 0.5 to 2.3 eV, about as much as it lay above plain r²SCAN's.", "Coordinates of k are in the reciprocal axes of the conventional cell.", "The remaining notes are on the crystal's structure and ground state.", "The gap in r²SCAN is typically 20 to 30% too narrow, by our tests."], "values": {"refractive_index_at_long_wavelengths": 1.7, "electronic_permittivity": 2.88, "refractive_index_at_589_nm": 1.75, "refractive_index_at_589_nm_by_polarisation": {"across c": 1.75, "along c": 1.74}, "birefringence_at_long_wavelengths": 0.004, "birefringence_at_589_nm": 0.009, "abbe_number": 17, "onset_of_direct_absorption_at_1_per_μm_eV": 3.74, "onset_above_band_gap_eV": 0.06, "onset_of_direct_absorption_at_10_per_μm_eV": 3.8, "direct_absorption_at_589_nm_per_μm": 0, "efficiency_of_an_ideal_solar_cell_0.5_μm_thick_by_direct_absorption_percent": 0.4}, "structure": {"cell": {"a": 7.627, "c": 5.885}, "sites": [["Rb", "2a", 0, 0, 0], ["Rb", "4h", 0.1826, 0.6826, 0.5], ["Ni", "2d", 0, 0.5, 0], ["H", "2b", 0, 0, 0.5], ["H", "8k", 0.399, 0.899, 0.1821]], "relaxed_in": "r²SCAN", "starting_structure": "a guess, made by putting other elements into another crystal's structure, and relaxing or resizing it with learned potentials"}, "ground_state": {"method": "r²SCAN", "program": "dft", "energy_above_hull_meV_per_atom": 17, "magnetic_order": "none"}, "notes_on_the_results": {"notes": ["Every transition is moved up by 1.40 eV, which makes the least direct gap 3.74 eV, as in HSE06. The band gap in HSE06 is 3.68 eV, and without phonons nothing is absorbed between the two.", "The transition across r²SCAN's least direct gap, at a point near k = (0.33, 0.33, 0), is weak: its Kane energy 2|p|²/m is 0.37 eV, as a mean over polarisations (0.56 across c and 0.00 along c). That is summed over the 2 transitions within about 0.03 eV of the lowest. The first transition at that point whose mean Kane energy is 1 eV or more lies 2.88 eV higher. But absorption is strong just above that gap, so the transition across the least direct gap doesn't describe the edge.", "Some polarisation reaches 1 per μm at 3.74 eV, and at 3.98 eV all of them do, a spread of 0.24 eV. By axis, it is first reached at 3.74 eV across c and 3.98 eV along c.", "Up to 11 eV, the mean ε₂, smoothed by 0.1 eV, has 5 peaks, of which the lowest in energy and the most prominent are 1.9 at 4.0 eV, 5.3 at 6.5 eV, 2.1 at 8.0 eV and 2.5 at 9.2 eV."]}, "run_times": {"this_property": ["HSE06 single point with band energies (18 atoms, 36 k-points, bands at 4 k-points): 18 s on 16 vCPUs (Intel Xeon).", "r²SCAN single point with independent-particle optics (18 atoms, 48 k-points, 12-point k-mesh for the optics, 127 bands, k·p interpolation between the k-points): 60 s on 4 vCPUs (Intel Xeon).", "r²SCAN single point with independent-particle optics (18 atoms, 48 k-points, 1 k-point for the optics, 39 empty bands): 19 s on 4 vCPUs (Intel Xeon).", "Together these used 10 vCPU-minutes."]}}